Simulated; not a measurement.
{"formula": "ZrV2", "space_group": "Imma", "property": "a calculation that gave no result", "of": "the elastic constants, and the bulk, shear and Young's moduli, in a hybrid", "method": {"name": "small strains in a hybrid, starting from the crystal as relaxed in HSEsol", "program": "dft", "in_general": "The crystal is strained slightly along each independent direction, in the hybrid that relaxed it and its own magnetic order. Each cell's atoms are relaxed on a coarse k-mesh, and r²SCAN's change of stress on a fine one corrects for that, except in a magnetic or correlated insulator, or where a strain nearly closes r²SCAN's gap. The moduli are Hill's means at 0 K. The DFT code relaxes the crystal and each strained cell's atoms, and gives the stresses. Our own scripts combine them and fit the constants."}, "notes": ["Its times may leave out other runs that it had begun."], "structure": {"cell": {"a": 4.925, "b": 5.278, "c": 7.839}, "sites": [["Zr", "4e", 0, 0.25, 0.6258], ["V", "4a", 0, 0, 0], ["V", "4c", 0.25, 0.25, 0.25]], "relaxed_in": "HSEsol", "starting_structure": "a measured one from the Crystallography Open Database"}, "notes_on_the_results": {"notes": ["The electrons did not reach self-consistency."]}, "run_times": {"this_calculation": ["r²SCAN relaxation in a fixed cell for the elastic constants, with its SCF unconverged, 4 runs (6 atoms, 14×14×14 k-mesh, spin-polarised): 3.7 to 8.2 min each on 16 vCPUs, summing to 24 min.", "r²SCAN relaxation in a fixed cell for the elastic constants, 7 runs (6 atoms, 14×14×14 k-mesh, spin-polarised): from 2.7 min (3 steps) to 7.3 min (4 steps) on 16 vCPUs, summing to 28 min.", "HSEsol relaxation in a fixed cell for the elastic constants, 7 runs (6 atoms, 5×5×5 k-mesh, spin-polarised): from 4.9 min (3 steps) to 27 min (5 steps) on 16 vCPUs, summing to 90 min.", "r²SCAN single point for the elastic constants, 6 runs (6 atoms, 5×5×5 k-mesh, spin-polarised): 12 to 29 s each on 4 vCPUs (Intel Xeon), summing to 1.7 min.", "r²SCAN single point for the elastic constants (6 atoms, 5×5×5 k-mesh, spin-polarised): 4.0 min on 4 vCPUs (Intel Xeon).", "r²SCAN single point for the elastic constants, 6 runs (6 atoms, 14×14×14 k-mesh, spin-polarised): 55 s to 3.3 min each on 16 vCPUs, summing to 14 min.", "r²SCAN single point for the elastic constants, with its SCF unconverged, 2 runs (6 atoms, 14×14×14 k-mesh, spin-polarised): 4.5 to 7.4 min each on 16 vCPUs (AMD EPYC).", "Together these used 45 vCPU-hours."]}}